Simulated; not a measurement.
{"formula": "ZnS", "space_group": "P3m1", "property": "spin–orbit splittings at the band edges", "method": {"name": "r²SCAN with spin–orbit coupling", "program": "dft", "known_error": "In our tests on 11 semiconductors with no atom heavier than tellurium, r²SCAN's split-off energies were typically 5% under the measured ones (in Carrier and Wei, arXiv:cond-mat/0403409), while its gaps are usually too narrow, and its spin splittings have had only one test against measurement (Sakano et al., arXiv:1205.3005)."}, "notes": ["The bands, and so the gap, were made self-consistent with spin–orbit coupling, with no atom moved.", "The remaining notes are on the crystal's structure and ground state.", "The gap in r²SCAN is typically 20 to 30% too narrow, by our tests."], "values": {"r²SCAN_gap_without_the_coupling_eV": 2.73, "r²SCAN_gap_with_the_coupling_eV": 2.71, "valence_top_at": "Γ", "conduction_bottom_at": "Γ", "valence_spin_splitting_meV": 0, "valence_spin_splitting_coefficient_α_eV_Å": "under 0.05", "conduction_spin_splitting_meV": 0, "conduction_spin_splitting_coefficient_α_eV_Å": "under 0.05"}, "measured": ["Measured on ZnS (phase not stated): band gap 3.54 eV (298 K).", "Measured on ZnS (phase not stated): band gap 3.8 eV (n-type).", "Measured on ZnS (phase not stated): band gap 3.8 eV (298 K)."], "structure": {"cell": {"a": 3.809, "c": 43.623}, "sites": [["Zn", "1a", 0, 0, 0], ["Zn", "1a", 0, 0, 0.143], ["Zn", "1a", 0, 0, 0.2861], ["Zn", "1a", 0, 0, 0.4291], ["Zn", "1a", 0, 0, 0.6431], ["Zn", "1a", 0, 0, 0.786], ["Zn", "1b", "1/3", "2/3", 0.0714], ["Zn", "1b", "1/3", "2/3", 0.2145], ["Zn", "1b", "1/3", "2/3", 0.3576], ["Zn", "1b", "1/3", "2/3", 0.5718], ["Zn", "1b", "1/3", "2/3", 0.8573], ["Zn", "1c", "2/3", "1/3", 0.5004], ["Zn", "1c", "2/3", "1/3", 0.7145], ["Zn", "1c", "2/3", "1/3", 0.9287], ["S", "1a", 0, 0, 0.0535], ["S", "1a", 0, 0, 0.1966], ["S", "1a", 0, 0, 0.3396], ["S", "1a", 0, 0, 0.4826], ["S", "1a", 0, 0, 0.6966], ["S", "1a", 0, 0, 0.8395], ["S", "1b", "1/3", "2/3", 0.125], ["S", "1b", "1/3", "2/3", 0.2681], ["S", "1b", "1/3", "2/3", 0.4112], ["S", "1b", "1/3", "2/3", 0.6253], ["S", "1b", "1/3", "2/3", 0.9108], ["S", "1c", "2/3", "1/3", 0.5539], ["S", "1c", "2/3", "1/3", 0.7681], ["S", "1c", "2/3", "1/3", 0.9822]], "relaxed_in": "r²SCAN", "starting_structure": "a calculated one from the Materials Project"}, "ground_state": {"method": "r²SCAN", "program": "dft", "energy_above_hull_meV_per_atom": 0, "magnetic_order": "none"}, "notes_on_the_results": {"notes": ["Without the coupling, neither edge is a threefold level that lies clear of the other bands, so no split-off energy is given.", "Spins at the valence edge: the band's two branches lie within 1 meV of each other. Near Γ they have no splitting that is linear in k, or one with a coefficient under 0.05 eV Å.", "Spins at the conduction edge: the band's two branches lie within 1 meV of each other. Near Γ they have no splitting that is linear in k, or one with a coefficient under 0.05 eV Å."]}, "run_times": {"this_property": ["r²SCAN+SOC single point with band energies (28 atoms, 36 k-points, with a search for the band edges over many further k-points): 1.9 min on 16 vCPUs (AMD EPYC)."]}}